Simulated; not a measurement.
{"material": "amorphous Hf₀.₇Ta₀.₃O₂.₁₅ on GaN", "family": "amorphous insulators on GaN and silicon carbide", "design": {"channel": "GaN", "host": "Hf", "guest": "Ta", "share": 0.3, "nitrogen": 0}, "what": "one periodic stack of amorphous Hf₀.₇Ta₀.₃O₂.₁₅ and GaN(0001), with two interfaces", "formula": "Ga120Hf23Ta10H18N120O80", "method": "Quenched from the melt with the learned potential PET-MAD, and partly relaxed in r²SCAN with the channel's inner planes held. The barriers use this stack's line-up, HSE06 edges for the channel, and dielectric-dependent PBE0 edges for the vibrating glass. The channel is two mirrored halves, whose backs are capped with hydrogen and face each other across a gap.", "check_against_measurements": {"summary": "Barriers for holes were compared with 18 photoemission values from three groups, mostly of simple oxides on GaN. A change of insulator within one group's values was 0.63 eV off, against 1.03 eV for predicting no change, but among the metal oxides alone it was hardly better than predicting no change. Barriers for electrons failed the same check (1.6 eV off, no better than no change), and oxynitrides, the interface's own dipole and the other properties are unchecked.", "properties": {"barrier for holes": {"bar": "missed, with an error in a change of 0.63 eV, where 0.5 was allowed and predicting no change gives 1.03", "least_change_taken_as_resolved": "0.65 eV"}}, "failed": {"barrier for electrons": "an error in a change of 1.63 eV, against a bar of 0.50 and 1.60 for predicting no change"}}, "known_limit": "Against 12 measured cases on GaN and SiC, ten of this method's conduction edges were within about 0.8 eV, as often high as low. MgO's was about 3 eV too low, and that of an oxide of Al and Ti 1.5 eV too high. So a change in the barrier for electrons between insulators was no better than predicting none.", "caveats": ["By our own rule, a cell is partly crystallised if its cations' strongest Bragg peak is over half a perfect crystal's. Glassy ones have 0.15 to 0.4 of it, and some lie between.", "The hybrid's gaps of these glasses can miss those of real films by about 2 eV either way. Silica's is 9.9 eV against a measured 8.9 (Afanas'ev and Stesmans, 2000), and MgO's barriers on GaN are 2.3 eV for holes and 0.1 for electrons, against a measured 1.2 and 2.8 (Supardan and colleagues, 2019)."], "against_photoemission": "This very pair wasn't compared. In the check's HfO₂ on GaN, the barrier for holes is 0.31 eV above the median of 2 series of measurements (whose values span 1.3 eV). This design may miss by another amount.", "quench_ps": 13.8, "partly_crystallised": false, "strongest_bragg_peak_of_the_cations": 0.295, "barriers_ev": {"electrons": 1.838, "holes": 0.762}, "r2scan_gap_at_one_k_point_ev": 2.091, "largest_force_left_ev_angstrom": 0.07, "structure_from_learned_potential": {"lattice_angstrom": [[9.567, 5.524, 0.0], [-9.567, 5.524, 0.0], [0.0, 0.0, 46.471]], "sites_fractional": [["Ga", 0.994, 0.4972, 0.6043], ["Ga", 0.1611, 0.8336, 0.6018], ["Ga", 0.9907, 0.9957, 0.6031], ["Ga", 0.1616, 0.328, 0.6], ["Ga", 0.3248, 0.6597, 0.6018], ["Ga", 0.3258, 0.1645, 0.6036], ["Ga", 0.4916, 0.4969, 0.6037], ["Ga", 0.6554, 0.8321, 0.6052], ["Ga", 0.4906, 0.994, 0.6032], ["Ga", 0.6613, 0.3305, 0.6058], ["Ga", 0.8247, 0.6659, 0.6036], ["Ga", 0.8312, 0.1712, 0.6091], ["N", 0.1597, 0.6641, 0.5899], ["N", 0.3281, 0.0002, 0.5893], ["N", 0.1593, 0.1599, 0.5886], ["N", 0.3291, 0.4968, 0.5882], ["N", 0.4918, 0.828, 0.5891], ["N", 0.4949, 0.3313, 0.5905], ["N", 0.6594, 0.6659, 0.5908], ["N", 0.8235, 0.0011, 0.5922], ["N", 0.662, 0.1636, 0.5921], ["N", 0.8267, 0.4984, 0.5909], ["N", 0.9902, 0.8287, 0.5889], ["N", 0.9942, 0.3319, 0.5904], ["Ga", 0.1656, 0.666, 0.5478], ["Ga", 0.3331, 0.0004, 0.5476], ["Ga", 0.1661, 0.1651, 0.5473], ["Ga", 0.3337, 0.5, 0.547], ["Ga", 0.4995, 0.8327, 0.5477], ["Ga", 0.4997, 0.333, 0.5484], ["Ga", 0.6659, 0.6669, 0.5483], ["Ga", 0.8315, 0.0009, 0.5492], ["Ga", 0.6669, 0.1665, 0.5492], ["Ga", 0.8323, 0.4998, 0.5485], ["Ga", 0.9983, 0.8327, 0.5475], ["Ga", 0.9981, 0.3327, 0.5482], ["N", 0.0, 0.5, 0.5341], ["N", 0.1667, 0.8333, 0.5341], ["N", 0.0, 0.0, 0.5341], ["N", 0.1667, 0.3333, 0.5341], ["N", 0.3333, 0.6667, 0.5341], ["N", 0.3333, 0.1667, 0.5341], ["N", 0.5, 0.5, 0.5341], ["N", 0.6667, 0.8333, 0.5341], ["N", 0.5, 0.0, 0.5341], ["N", 0.6667, 0.3333, 0.5341], ["N", 0.8333, 0.6667, 0.5341], ["N", 0.8333, 0.1667, 0.5341], ["Ga", 0.0, 0.5, 0.492], ["Ga", 0.1667, 0.8333, 0.492], ["Ga", 0.0, 0.0, 0.492], ["Ga", 0.1667, 0.3333, 0.492], ["Ga", 0.3333, 0.6667, 0.492], ["Ga", 0.3333, 0.1667, 0.492], ["Ga", 0.5, 0.5, 0.492], ["Ga", 0.6667, 0.8333, 0.492], ["Ga", 0.5, 0.0, 0.492], ["Ga", 0.6667, 0.3333, 0.492], ["Ga", 0.8333, 0.6667, 0.492], ["Ga", 0.8333, 0.1667, 0.492], ["N", 0.1667, 0.6667, 0.4782], ["N", 0.3333, 1.0, 0.4782], ["N", 0.1667, 0.1667, 0.4782], ["N", 0.3333, 0.5, 0.4782], ["N", 0.5, 0.8333, 0.4782], ["N", 0.5, 0.3333, 0.4782], ["N", 0.6667, 0.6667, 0.4782], ["N", 0.8333, 1.0, 0.4782], ["N", 0.6667, 0.1667, 0.4782], ["N", 0.8333, 0.5, 0.4782], ["N", 0.0, 0.8333, 0.4782], ["N", 1.0, 0.3333, 0.4782], ["Ga", 0.1667, 0.6667, 0.4361], ["Ga", 0.3333, 1.0, 0.4361], ["Ga", 0.1667, 0.1667, 0.4361], ["Ga", 0.3333, 0.5, 0.4361], ["Ga", 0.5, 0.8333, 0.4361], ["Ga", 0.5, 0.3333, 0.4361], ["Ga", 0.6667, 0.6667, 0.4361], ["Ga", 0.8333, 1.0, 0.4361], ["Ga", 0.6667, 0.1667, 0.4361], ["Ga", 0.8333, 0.5, 0.4361], ["Ga", 0.0, 0.8333, 0.4361], ["Ga", 1.0, 0.3333, 0.4361], ["N", 0.0, 0.5, 0.4223], ["N", 0.1667, 0.8333, 0.4223], ["N", 0.0, 0.0, 0.4223], ["N", 0.1667, 0.3333, 0.4223], ["N", 0.3333, 0.6667, 0.4223], ["N", 0.3333, 0.1667, 0.4223], ["N", 0.5, 0.5, 0.4223], ["N", 0.6667, 0.8333, 0.4223], ["N", 0.5, 0.0, 0.4223], ["N", 0.6667, 0.3333, 0.4223], ["N", 0.8333, 0.6667, 0.4223], ["N", 0.8333, 0.1667, 0.4223], ["Ga", 0.0, 0.5, 0.3802], ["Ga", 0.1667, 0.8333, 0.3802], ["Ga", 0.0, 0.0, 0.3802], ["Ga", 0.1667, 0.3333, 0.3802], ["Ga", 0.3333, 0.6667, 0.3802], ["Ga", 0.3333, 0.1667, 0.3802], ["Ga", 0.5, 0.5, 0.3802], ["Ga", 0.6667, 0.8333, 0.3802], ["Ga", 0.5, 0.0, 0.3802], ["Ga", 0.6667, 0.3333, 0.3802], ["Ga", 0.8333, 0.6667, 0.3802], ["Ga", 0.8333, 0.1667, 0.3802], ["N", 0.1667, 0.6667, 0.3664], ["N", 0.3333, 1.0, 0.3664], ["N", 0.1667, 0.1667, 0.3664], ["N", 0.3333, 0.5, 0.3664], ["N", 0.5, 0.8333, 0.3664], ["N", 0.5, 0.3333, 0.3664], ["N", 0.6667, 0.6667, 0.3664], ["N", 0.8333, 1.0, 0.3664], ["N", 0.6667, 0.1667, 0.3664], ["N", 0.8333, 0.5, 0.3664], ["N", 0.0, 0.8333, 0.3664], ["N", 1.0, 0.3333, 0.3664], ["H", 0.3333, 1.0, 0.3445], ["H", 0.1667, 0.1667, 0.3445], ["H", 0.3333, 0.5, 0.3445], ["H", 0.5, 0.8333, 0.3445], ["H", 0.6667, 0.6667, 0.3445], ["H", 0.6667, 0.1667, 0.3445], ["H", 0.8333, 0.5, 0.3445], ["H", 0.0, 0.8333, 0.3445], ["H", 1.0, 0.3333, 0.3445], ["Ga", 0.0107, 0.5039, 0.9997], ["Ga", 0.1679, 0.8389, 0.0022], ["Ga", 0.0008, 0.0032, 0.0016], ["Ga", 0.1696, 0.3356, 0.0001], ["Ga", 0.3407, 0.6739, 0.0013], ["Ga", 0.3292, 0.1656, 0.9975], ["Ga", 0.5036, 0.5051, 0.9954], ["Ga", 0.6714, 0.8353, 0.002], ["Ga", 0.5056, 0.0034, 0.0021], ["Ga", 0.6705, 0.3367, 0.0063], ["Ga", 0.836, 0.6701, 0.0003], ["Ga", 0.8426, 0.1766, 0.999], ["N", 0.1722, 0.673, 0.0143], ["N", 0.3383, 0.0064, 0.0134], ["N", 0.1698, 0.1699, 0.0144], ["N", 0.3398, 0.5045, 0.0124], ["N", 0.506, 0.8375, 0.0154], ["N", 0.5003, 0.3359, 0.0111], ["N", 0.6658, 0.6646, 0.0138], ["N", 0.8341, 0.006, 0.0138], ["N", 0.6728, 0.1717, 0.0144], ["N", 0.8406, 0.503, 0.013], ["N", 0.9995, 0.8341, 0.015], ["N", 0.008, 0.3401, 0.0151], ["Ga", 0.1675, 0.6672, 0.0561], ["Ga", 0.3339, 0.0014, 0.0558], ["Ga", 0.1672, 0.1674, 0.0559], ["Ga", 0.3346, 0.5005, 0.0551], ["Ga", 0.5006, 0.8332, 0.0567], ["Ga", 0.4979, 0.3339, 0.0554], ["Ga", 0.6656, 0.6655, 0.0556], ["Ga", 0.8335, 0.0012, 0.0558], ["Ga", 0.6682, 0.1662, 0.0567], ["Ga", 0.8364, 0.5021, 0.0562], ["Ga", 0.9997, 0.8334, 0.0564], ["Ga", 0.0014, 0.3343, 0.0561], ["N", 0.0, 0.5, 0.0697], ["N", 0.1667, 0.8333, 0.0697], ["N", 0.0, 0.0, 0.0697], ["N", 0.1667, 0.3333, 0.0697], ["N", 0.3333, 0.6667, 0.0697], ["N", 0.3333, 0.1667, 0.0697], ["N", 0.5, 0.5, 0.0697], ["N", 0.6667, 0.8333, 0.0697], ["N", 0.5, 0.0, 0.0697], ["N", 0.6667, 0.3333, 0.0697], ["N", 0.8333, 0.6667, 0.0697], ["N", 0.8333, 0.1667, 0.0697], ["Ga", 0.0, 0.5, 0.1118], ["Ga", 0.1667, 0.8333, 0.1118], ["Ga", 0.0, 0.0, 0.1118], ["Ga", 0.1667, 0.3333, 0.1118], ["Ga", 0.3333, 0.6667, 0.1118], ["Ga", 0.3333, 0.1667, 0.1118], ["Ga", 0.5, 0.5, 0.1118], ["Ga", 0.6667, 0.8333, 0.1118], ["Ga", 0.5, 0.0, 0.1118], ["Ga", 0.6667, 0.3333, 0.1118], ["Ga", 0.8333, 0.6667, 0.1118], ["Ga", 0.8333, 0.1667, 0.1118], ["N", 0.1667, 0.6667, 0.1256], ["N", 0.3333, 1.0, 0.1256], ["N", 0.1667, 0.1667, 0.1256], ["N", 0.3333, 0.5, 0.1256], ["N", 0.5, 0.8333, 0.1256], ["N", 0.5, 0.3333, 0.1256], ["N", 0.6667, 0.6667, 0.1256], ["N", 0.8333, 1.0, 0.1256], ["N", 0.6667, 0.1667, 0.1256], ["N", 0.8333, 0.5, 0.1256], ["N", 0.0, 0.8333, 0.1256], ["N", 1.0, 0.3333, 0.1256], ["Ga", 0.1667, 0.6667, 0.1677], ["Ga", 0.3333, 1.0, 0.1677], ["Ga", 0.1667, 0.1667, 0.1677], ["Ga", 0.3333, 0.5, 0.1677], ["Ga", 0.5, 0.8333, 0.1677], ["Ga", 0.5, 0.3333, 0.1677], ["Ga", 0.6667, 0.6667, 0.1677], ["Ga", 0.8333, 1.0, 0.1677], ["Ga", 0.6667, 0.1667, 0.1677], ["Ga", 0.8333, 0.5, 0.1677], ["Ga", 0.0, 0.8333, 0.1677], ["Ga", 1.0, 0.3333, 0.1677], ["N", 0.0, 0.5, 0.1814], ["N", 0.1667, 0.8333, 0.1814], ["N", 0.0, 0.0, 0.1814], ["N", 0.1667, 0.3333, 0.1814], ["N", 0.3333, 0.6667, 0.1814], ["N", 0.3333, 0.1667, 0.1814], ["N", 0.5, 0.5, 0.1814], ["N", 0.6667, 0.8333, 0.1814], ["N", 0.5, 0.0, 0.1814], ["N", 0.6667, 0.3333, 0.1814], ["N", 0.8333, 0.6667, 0.1814], ["N", 0.8333, 0.1667, 0.1814], ["Ga", 0.0, 0.5, 0.2236], ["Ga", 0.1667, 0.8333, 0.2236], ["Ga", 0.0, 0.0, 0.2236], ["Ga", 0.1667, 0.3333, 0.2236], ["Ga", 0.3333, 0.6667, 0.2236], ["Ga", 0.3333, 0.1667, 0.2236], ["Ga", 0.5, 0.5, 0.2236], ["Ga", 0.6667, 0.8333, 0.2236], ["Ga", 0.5, 0.0, 0.2236], ["Ga", 0.6667, 0.3333, 0.2236], ["Ga", 0.8333, 0.6667, 0.2236], ["Ga", 0.8333, 0.1667, 0.2236], ["N", 0.1667, 0.6667, 0.2373], ["N", 0.3333, 1.0, 0.2373], ["N", 0.1667, 0.1667, 0.2373], ["N", 0.3333, 0.5, 0.2373], ["N", 0.5, 0.8333, 0.2373], ["N", 0.5, 0.3333, 0.2373], ["N", 0.6667, 0.6667, 0.2373], ["N", 0.8333, 1.0, 0.2373], ["N", 0.6667, 0.1667, 0.2373], ["N", 0.8333, 0.5, 0.2373], ["N", 0.0, 0.8333, 0.2373], ["N", 1.0, 0.3333, 0.2373], ["H", 0.3333, 1.0, 0.2593], ["H", 0.1667, 0.1667, 0.2593], ["H", 0.3333, 0.5, 0.2593], ["H", 0.5, 0.8333, 0.2593], ["H", 0.6667, 0.6667, 0.2593], ["H", 0.6667, 0.1667, 0.2593], ["H", 0.8333, 0.5, 0.2593], ["H", 0.0, 0.8333, 0.2593], ["H", 1.0, 0.3333, 0.2593], ["O", 0.6492, 0.3325, 0.6452], ["Ta", 0.141, 0.7017, 0.8738], ["O", 0.1899, 0.3298, 0.6388], ["Ta", 0.2746, 0.4617, 0.6666], ["O", 0.106, 0.3951, 0.6889], ["Hf", 0.9873, 0.6794, 0.6635], ["O", 0.8947, 0.9194, 0.751], ["O", 0.6114, 0.801, 0.6447], ["O", 0.8498, 0.3364, 0.9087], ["O", 0.1119, 0.5744, 0.9057], ["O", 0.2961, 0.4416, 0.7439], ["O", 0.7258, 0.6153, 0.7955], ["Ta", 0.3859, 0.9647, 0.7781], ["O", 0.6818, 0.0148, 0.7441], ["O", 0.4448, 0.9339, 0.6404], ["O", 0.6535, 0.0104, 0.855], ["Ta", 0.5392, 0.8676, 0.9396], ["Ta", 0.4278, 0.804, 0.6678], ["O", 0.1826, 0.6109, 0.7419], ["O", 0.4988, 0.6782, 0.7521], ["O", 0.1632, 0.8472, 0.9623], ["O", 0.3425, 0.9219, 0.7359], ["O", 0.9064, 0.1929, 0.856], ["O", 0.4603, 0.1679, 0.696], ["O", 0.1758, 0.1341, 0.7523], ["O", 0.5476, 0.928, 0.695], ["O", 0.9966, 0.9903, 0.9633], ["O", 0.6884, 0.8522, 0.7968], ["Hf", 0.885, 0.8028, 0.8733], ["O", 0.8937, 0.8379, 0.9153], ["O", 0.3202, 0.1622, 0.6441], ["O", 0.6074, 0.4928, 0.6912], ["O", 0.2367, 0.981, 0.7899], ["O", 0.3636, 0.7198, 0.962], ["O", 0.1793, 0.3436, 0.9605], ["Hf", 0.5011, 0.832, 0.8749], ["O", 0.4366, 0.6608, 0.8508], ["O", 0.9897, 0.2508, 0.7438], ["O", 0.1374, 0.8364, 0.6407], ["O", 0.7594, 0.2437, 0.7112], ["O", 0.7909, 0.145, 0.801], ["Hf", 0.6914, 0.6736, 0.9336], ["O", 0.4646, 0.3432, 0.9005], ["O", 0.0569, 0.8023, 0.7539], ["O", 0.9836, 0.0014, 0.862], ["O", 0.8043, 0.6506, 0.9619], ["O", 0.9301, 0.1599, 0.9089], ["Ta", 0.2633, 0.5062, 0.832], ["O", 0.4824, 0.4925, 0.6443], ["Hf", 0.8338, 0.0039, 0.825], ["Ta", 0.6151, 0.4124, 0.8766], ["Hf", 0.8127, 0.2221, 0.7558], ["O", 0.6801, 0.7351, 0.7114], ["O", 0.8126, 0.6711, 0.6462], ["Ta", 0.0633, 0.9648, 0.77], ["O", 0.4998, 0.4975, 0.9536], ["O", 0.2121, 0.3332, 0.8473], ["O", 0.4119, 0.5521, 0.8024], ["Hf", 0.0982, 0.9586, 0.9342], ["O", 0.4408, 0.6317, 0.6863], ["O", 0.1773, 0.1281, 0.9081], ["O", 0.3371, 0.3664, 0.6939], ["O", 0.1878, 0.3662, 0.9074], ["Hf", 0.149, 0.2561, 0.7243], ["O", 0.3581, 0.7801, 0.7833], ["O", 0.5779, 0.4955, 0.8473], ["O", 0.9718, 0.5644, 0.6984], ["O", 0.98, 0.5082, 0.6444], ["O", 0.476, 0.0164, 0.8149], ["Hf", 0.6954, 0.8492, 0.7488], ["O", 0.733, 0.581, 0.8968], ["Hf", 0.1399, 0.7466, 0.722], ["O", 0.8311, 0.4032, 0.7658], ["O", 0.9921, 0.717, 0.8577], ["Hf", 0.4935, 0.3141, 0.668], ["Hf", 0.1972, 0.7121, 0.9384], ["O", 0.5498, 0.1354, 0.7613], ["Hf", 0.607, 0.6619, 0.8179], ["O", 0.8806, 0.2366, 0.9624], ["Hf", 0.1406, 0.0149, 0.6661], ["Hf", 0.0847, 0.2005, 0.8787], ["Hf", 0.3122, 0.318, 0.9328], ["Hf", 0.6483, 0.6706, 0.6693], ["O", 0.0643, 0.8401, 0.6926], ["O", 0.5868, 0.7592, 0.9084], ["O", 0.1666, 0.4851, 0.7968], ["Ta", 0.3008, 0.5944, 0.7672], ["O", 0.2613, 0.7583, 0.686], ["O", 0.6657, 0.2648, 0.8674], ["O", 0.1394, 0.8188, 0.9079], ["O", 0.3053, 0.6218, 0.6417], ["O", 0.2993, 0.1609, 0.958], ["O", 0.734, 0.8047, 0.8493], ["Hf", 0.018, 0.3562, 0.9338], ["Hf", 0.6816, 0.4354, 0.778], ["O", 0.1437, 0.5593, 0.8502], ["O", 0.9904, 0.9868, 0.6419], ["Hf", 0.4926, 0.5256, 0.7237], ["O", 0.099, 0.116, 0.6945], ["O", 0.0598, 0.531, 0.9605], ["Ta", 0.7826, 0.1706, 0.8887], ["O", 0.6368, 0.0166, 0.9099], ["O", 0.5442, 0.0041, 0.9637], ["O", 0.549, 0.4248, 0.7493], ["O", 0.9852, 0.9996, 0.8044], ["O", 0.3217, 0.8299, 0.8626], ["Hf", 0.6514, 0.1684, 0.8257], ["O", 0.6218, 0.3171, 0.8121], ["Hf", 0.907, 0.3564, 0.6788], ["O", 0.6557, 0.8109, 0.9614], ["O", 0.383, 0.8082, 0.9134], ["O", 0.8529, 0.2212, 0.6475], ["Hf", 0.5429, 0.0774, 0.718]]}, "structure_after_r2scan": {"lattice_angstrom": [[9.567, 5.524, 0.0], [-9.567, 5.524, 0.0], [0.0, 0.0, 46.471]], "sites_fractional": [["Ga", 0.9964, 0.496, 0.6042], ["Ga", 0.1635, 0.8315, 0.6016], ["Ga", 0.9941, 0.995, 0.6033], ["Ga", 0.1648, 0.3277, 0.6002], ["Ga", 0.3279, 0.6589, 0.6021], ["Ga", 0.3287, 0.1634, 0.6033], ["Ga", 0.4943, 0.4956, 0.6035], ["Ga", 0.6589, 0.8308, 0.6047], ["Ga", 0.4941, 0.9932, 0.603], ["Ga", 0.6635, 0.3297, 0.6047], ["Ga", 0.8287, 0.6649, 0.6035], ["Ga", 0.8345, 0.1711, 0.6089], ["N", 0.1628, 0.6626, 0.5898], ["N", 0.3308, 0.9987, 0.5894], ["N", 0.162, 0.1593, 0.5887], ["N", 0.3319, 0.4965, 0.5882], ["N", 0.4944, 0.8267, 0.589], ["N", 0.4965, 0.3301, 0.5901], ["N", 0.6626, 0.6647, 0.5907], ["N", 0.8272, 0.0005, 0.5922], ["N", 0.665, 0.1625, 0.5917], ["N", 0.8298, 0.4978, 0.5905], ["N", 0.9934, 0.8283, 0.5888], ["N", 0.9975, 0.3314, 0.5903], ["Ga", 0.166, 0.6658, 0.5479], ["Ga", 0.3335, 0.0003, 0.5477], ["Ga", 0.1663, 0.1651, 0.5474], ["Ga", 0.3339, 0.5001, 0.547], ["Ga", 0.4997, 0.8325, 0.5476], ["Ga", 0.4997, 0.3329, 0.5482], ["Ga", 0.6663, 0.6667, 0.5483], ["Ga", 0.8322, 0.001, 0.5493], ["Ga", 0.6673, 0.1662, 0.5491], ["Ga", 0.8328, 0.4999, 0.5484], ["Ga", 0.9987, 0.8327, 0.5475], ["Ga", 0.9986, 0.3327, 0.5482], ["N", 0.0, 0.5, 0.5341], ["N", 0.1667, 0.8333, 0.5341], ["N", 0.0, 0.0, 0.5341], ["N", 0.1667, 0.3333, 0.5341], ["N", 0.3333, 0.6667, 0.5341], ["N", 0.3333, 0.1667, 0.5341], ["N", 0.5, 0.5, 0.5341], ["N", 0.6667, 0.8333, 0.5341], ["N", 0.5, 0.0, 0.5341], ["N", 0.6667, 0.3333, 0.5341], ["N", 0.8333, 0.6667, 0.5341], ["N", 0.8333, 0.1667, 0.5341], ["Ga", 0.0, 0.5, 0.492], ["Ga", 0.1667, 0.8333, 0.492], ["Ga", 0.0, 0.0, 0.492], ["Ga", 0.1667, 0.3333, 0.492], ["Ga", 0.3333, 0.6667, 0.492], ["Ga", 0.3333, 0.1667, 0.492], ["Ga", 0.5, 0.5, 0.492], ["Ga", 0.6667, 0.8333, 0.492], ["Ga", 0.5, 0.0, 0.492], ["Ga", 0.6667, 0.3333, 0.492], ["Ga", 0.8333, 0.6667, 0.492], ["Ga", 0.8333, 0.1667, 0.492], ["N", 0.1667, 0.6667, 0.4782], ["N", 0.3333, 1.0, 0.4782], ["N", 0.1667, 0.1667, 0.4782], ["N", 0.3333, 0.5, 0.4782], ["N", 0.5, 0.8333, 0.4782], ["N", 0.5, 0.3333, 0.4782], ["N", 0.6667, 0.6667, 0.4782], ["N", 0.8333, 1.0, 0.4782], ["N", 0.6667, 0.1667, 0.4782], ["N", 0.8333, 0.5, 0.4782], ["N", 0.0, 0.8333, 0.4782], ["N", 1.0, 0.3333, 0.4782], ["Ga", 0.1667, 0.6667, 0.4361], ["Ga", 0.3333, 1.0, 0.4361], ["Ga", 0.1667, 0.1667, 0.4361], ["Ga", 0.3333, 0.5, 0.4361], ["Ga", 0.5, 0.8333, 0.4361], ["Ga", 0.5, 0.3333, 0.4361], ["Ga", 0.6667, 0.6667, 0.4361], ["Ga", 0.8333, 1.0, 0.4361], ["Ga", 0.6667, 0.1667, 0.4361], ["Ga", 0.8333, 0.5, 0.4361], ["Ga", 0.0, 0.8333, 0.4361], ["Ga", 1.0, 0.3333, 0.4361], ["N", 0.0, 0.5, 0.4223], ["N", 0.1667, 0.8333, 0.4223], ["N", 0.0, 0.0, 0.4223], ["N", 0.1667, 0.3333, 0.4223], ["N", 0.3333, 0.6667, 0.4223], ["N", 0.3333, 0.1667, 0.4223], ["N", 0.5, 0.5, 0.4223], ["N", 0.6667, 0.8333, 0.4223], ["N", 0.5, 0.0, 0.4223], ["N", 0.6667, 0.3333, 0.4223], ["N", 0.8333, 0.6667, 0.4223], ["N", 0.8333, 0.1667, 0.4223], ["Ga", 0.0, 0.5, 0.3802], ["Ga", 0.1667, 0.8333, 0.3802], ["Ga", 0.0, 0.0, 0.3802], ["Ga", 0.1667, 0.3333, 0.3802], ["Ga", 0.3333, 0.6667, 0.3802], ["Ga", 0.3333, 0.1667, 0.3802], ["Ga", 0.5, 0.5, 0.3802], ["Ga", 0.6667, 0.8333, 0.3802], ["Ga", 0.5, 0.0, 0.3802], ["Ga", 0.6667, 0.3333, 0.3802], ["Ga", 0.8333, 0.6667, 0.3802], ["Ga", 0.8333, 0.1667, 0.3802], ["N", 0.1667, 0.6667, 0.3664], ["N", 0.3333, 1.0, 0.3664], ["N", 0.1667, 0.1667, 0.3664], ["N", 0.3333, 0.5, 0.3664], ["N", 0.5, 0.8333, 0.3664], ["N", 0.5, 0.3333, 0.3664], ["N", 0.6667, 0.6667, 0.3664], ["N", 0.8333, 1.0, 0.3664], ["N", 0.6667, 0.1667, 0.3664], ["N", 0.8333, 0.5, 0.3664], ["N", 0.0, 0.8333, 0.3664], ["N", 1.0, 0.3333, 0.3664], ["H", 0.3333, 1.0, 0.3445], ["H", 0.1667, 0.1667, 0.3445], ["H", 0.3333, 0.5, 0.3445], ["H", 0.5, 0.8333, 0.3445], ["H", 0.6667, 0.6667, 0.3445], ["H", 0.6667, 0.1667, 0.3445], ["H", 0.8333, 0.5, 0.3445], ["H", 0.0, 0.8333, 0.3445], ["H", 1.0, 0.3333, 0.3445], ["Ga", 0.0107, 0.504, 0.0001], ["Ga", 0.1675, 0.8382, 0.0021], ["Ga", 0.0004, 0.0022, 0.001], ["Ga", 0.1698, 0.3358, 0.0005], ["Ga", 0.3403, 0.6737, 0.0012], ["Ga", 0.3287, 0.1648, 0.9969], ["Ga", 0.5032, 0.5047, 0.9947], ["Ga", 0.6707, 0.8344, 0.0011], ["Ga", 0.5061, 0.0025, 0.0009], ["Ga", 0.6706, 0.3363, 0.0057], ["Ga", 0.8353, 0.6691, 0.9999], ["Ga", 0.8431, 0.1759, 0.9997], ["N", 0.1728, 0.6734, 0.0146], ["N", 0.3392, 0.0063, 0.013], ["N", 0.1697, 0.169, 0.0141], ["N", 0.3404, 0.5048, 0.0126], ["N", 0.5066, 0.8376, 0.0152], ["N", 0.5, 0.3351, 0.0109], ["N", 0.6656, 0.6644, 0.0135], ["N", 0.8339, 0.0043, 0.0137], ["N", 0.6721, 0.1708, 0.0142], ["N", 0.8403, 0.5025, 0.0131], ["N", 0.9992, 0.8335, 0.0149], ["N", 0.0088, 0.3406, 0.0155], ["Ga", 0.1677, 0.6674, 0.0562], ["Ga", 0.3344, 0.0016, 0.0554], ["Ga", 0.167, 0.1671, 0.0557], ["Ga", 0.3347, 0.5006, 0.055], ["Ga", 0.5009, 0.8335, 0.0564], ["Ga", 0.4976, 0.3338, 0.0551], ["Ga", 0.6654, 0.6656, 0.0553], ["Ga", 0.8333, 0.0006, 0.0557], ["Ga", 0.6677, 0.1659, 0.0564], ["Ga", 0.8361, 0.502, 0.0561], ["Ga", 0.9995, 0.8333, 0.0563], ["Ga", 0.0016, 0.3344, 0.0563], ["N", 0.0, 0.5, 0.0697], ["N", 0.1667, 0.8333, 0.0697], ["N", 0.0, 0.0, 0.0697], ["N", 0.1667, 0.3333, 0.0697], ["N", 0.3333, 0.6667, 0.0697], ["N", 0.3333, 0.1667, 0.0697], ["N", 0.5, 0.5, 0.0697], ["N", 0.6667, 0.8333, 0.0697], ["N", 0.5, 0.0, 0.0697], ["N", 0.6667, 0.3333, 0.0697], ["N", 0.8333, 0.6667, 0.0697], ["N", 0.8333, 0.1667, 0.0697], ["Ga", 0.0, 0.5, 0.1118], ["Ga", 0.1667, 0.8333, 0.1118], ["Ga", 0.0, 0.0, 0.1118], ["Ga", 0.1667, 0.3333, 0.1118], ["Ga", 0.3333, 0.6667, 0.1118], ["Ga", 0.3333, 0.1667, 0.1118], ["Ga", 0.5, 0.5, 0.1118], ["Ga", 0.6667, 0.8333, 0.1118], ["Ga", 0.5, 0.0, 0.1118], ["Ga", 0.6667, 0.3333, 0.1118], ["Ga", 0.8333, 0.6667, 0.1118], ["Ga", 0.8333, 0.1667, 0.1118], ["N", 0.1667, 0.6667, 0.1256], ["N", 0.3333, 1.0, 0.1256], ["N", 0.1667, 0.1667, 0.1256], ["N", 0.3333, 0.5, 0.1256], ["N", 0.5, 0.8333, 0.1256], ["N", 0.5, 0.3333, 0.1256], ["N", 0.6667, 0.6667, 0.1256], ["N", 0.8333, 1.0, 0.1256], ["N", 0.6667, 0.1667, 0.1256], ["N", 0.8333, 0.5, 0.1256], ["N", 0.0, 0.8333, 0.1256], ["N", 1.0, 0.3333, 0.1256], ["Ga", 0.1667, 0.6667, 0.1677], ["Ga", 0.3333, 1.0, 0.1677], ["Ga", 0.1667, 0.1667, 0.1677], ["Ga", 0.3333, 0.5, 0.1677], ["Ga", 0.5, 0.8333, 0.1677], ["Ga", 0.5, 0.3333, 0.1677], ["Ga", 0.6667, 0.6667, 0.1677], ["Ga", 0.8333, 1.0, 0.1677], ["Ga", 0.6667, 0.1667, 0.1677], ["Ga", 0.8333, 0.5, 0.1677], ["Ga", 0.0, 0.8333, 0.1677], ["Ga", 1.0, 0.3333, 0.1677], ["N", 0.0, 0.5, 0.1814], ["N", 0.1667, 0.8333, 0.1814], ["N", 0.0, 0.0, 0.1814], ["N", 0.1667, 0.3333, 0.1814], ["N", 0.3333, 0.6667, 0.1814], ["N", 0.3333, 0.1667, 0.1814], ["N", 0.5, 0.5, 0.1814], ["N", 0.6667, 0.8333, 0.1814], ["N", 0.5, 0.0, 0.1814], ["N", 0.6667, 0.3333, 0.1814], ["N", 0.8333, 0.6667, 0.1814], ["N", 0.8333, 0.1667, 0.1814], ["Ga", 0.0, 0.5, 0.2236], ["Ga", 0.1667, 0.8333, 0.2236], ["Ga", 0.0, 0.0, 0.2236], ["Ga", 0.1667, 0.3333, 0.2236], ["Ga", 0.3333, 0.6667, 0.2236], ["Ga", 0.3333, 0.1667, 0.2236], ["Ga", 0.5, 0.5, 0.2236], ["Ga", 0.6667, 0.8333, 0.2236], ["Ga", 0.5, 0.0, 0.2236], ["Ga", 0.6667, 0.3333, 0.2236], ["Ga", 0.8333, 0.6667, 0.2236], ["Ga", 0.8333, 0.1667, 0.2236], ["N", 0.1667, 0.6667, 0.2373], ["N", 0.3333, 1.0, 0.2373], ["N", 0.1667, 0.1667, 0.2373], ["N", 0.3333, 0.5, 0.2373], ["N", 0.5, 0.8333, 0.2373], ["N", 0.5, 0.3333, 0.2373], ["N", 0.6667, 0.6667, 0.2373], ["N", 0.8333, 1.0, 0.2373], ["N", 0.6667, 0.1667, 0.2373], ["N", 0.8333, 0.5, 0.2373], ["N", 0.0, 0.8333, 0.2373], ["N", 1.0, 0.3333, 0.2373], ["H", 0.3333, 1.0, 0.2593], ["H", 0.1667, 0.1667, 0.2593], ["H", 0.3333, 0.5, 0.2593], ["H", 0.5, 0.8333, 0.2593], ["H", 0.6667, 0.6667, 0.2593], ["H", 0.6667, 0.1667, 0.2593], ["H", 0.8333, 0.5, 0.2593], ["H", 0.0, 0.8333, 0.2593], ["H", 1.0, 0.3333, 0.2593], ["O", 0.6504, 0.3295, 0.6437], ["Ta", 0.1598, 0.7129, 0.8738], ["O", 0.1985, 0.3308, 0.6385], ["Ta", 0.2892, 0.461, 0.6665], ["O", 0.1216, 0.3943, 0.6887], ["Hf", 0.9922, 0.6738, 0.6639], ["O", 0.9153, 0.9201, 0.7515], ["O", 0.6195, 0.7981, 0.6441], ["O", 0.8409, 0.3463, 0.9157], ["O", 0.1075, 0.5779, 0.9058], ["O", 0.3112, 0.4387, 0.7436], ["O", 0.714, 0.5701, 0.791], ["Ta", 0.4154, 0.9668, 0.779], ["O", 0.6901, 0.0057, 0.7453], ["O", 0.4562, 0.9341, 0.6403], ["O", 0.6722, 0.9746, 0.851], ["Ta", 0.5346, 0.8609, 0.9382], ["Ta", 0.4469, 0.8065, 0.6674], ["O", 0.2052, 0.6113, 0.7411], ["O", 0.5182, 0.6703, 0.7525], ["O", 0.1623, 0.8467, 0.9625], ["O", 0.3705, 0.9256, 0.7367], ["O", 0.8846, 0.2258, 0.8598], ["O", 0.4756, 0.1618, 0.6947], ["O", 0.1956, 0.1289, 0.7539], ["O", 0.571, 0.9315, 0.694], ["O", 0.9952, 0.9875, 0.9628], ["O", 0.7008, 0.8244, 0.7941], ["Hf", 0.8965, 0.8013, 0.8728], ["O", 0.898, 0.8351, 0.9152], ["O", 0.3259, 0.1579, 0.6438], ["O", 0.6198, 0.49, 0.69], ["O", 0.2645, 0.9789, 0.7904], ["O", 0.3615, 0.718, 0.9621], ["O", 0.179, 0.3437, 0.961], ["Hf", 0.5101, 0.8255, 0.8726], ["O", 0.4381, 0.6489, 0.851], ["O", 0.0079, 0.2411, 0.7425], ["O", 0.1411, 0.8282, 0.6405], ["O", 0.7783, 0.2358, 0.7109], ["O", 0.8233, 0.1319, 0.8007], ["Hf", 0.7021, 0.68, 0.9322], ["O", 0.4627, 0.3451, 0.9013], ["O", 0.0777, 0.7984, 0.754], ["O", 0.9621, 0.0022, 0.862], ["O", 0.8023, 0.6453, 0.9617], ["O", 0.926, 0.168, 0.9105], ["Ta", 0.2649, 0.5012, 0.8319], ["O", 0.4877, 0.4892, 0.6439], ["Hf", 0.8331, 0.9674, 0.822], ["Ta", 0.6117, 0.4049, 0.8772], ["Hf", 0.8332, 0.212, 0.7555], ["O", 0.6984, 0.7321, 0.7106], ["O", 0.8199, 0.6683, 0.6455], ["Ta", 0.0824, 0.9556, 0.7708], ["O", 0.495, 0.4936, 0.9537], ["O", 0.193, 0.3228, 0.847], ["O", 0.4128, 0.5346, 0.8025], ["Hf", 0.1062, 0.9642, 0.9344], ["O", 0.4555, 0.6311, 0.6862], ["O", 0.1704, 0.1298, 0.9072], ["O", 0.3505, 0.3622, 0.6937], ["O", 0.1858, 0.369, 0.9076], ["Hf", 0.1712, 0.2481, 0.7253], ["O", 0.3817, 0.7791, 0.7832], ["O", 0.5666, 0.4649, 0.8454], ["O", 0.9896, 0.5623, 0.6984], ["O", 0.9861, 0.506, 0.6442], ["O", 0.5235, 0.0283, 0.813], ["Hf", 0.7138, 0.8433, 0.7473], ["O", 0.7334, 0.5828, 0.8945], ["Hf", 0.16, 0.7442, 0.7216], ["O", 0.848, 0.3934, 0.7627], ["O", 0.0157, 0.732, 0.8569], ["Hf", 0.4994, 0.3082, 0.668], ["Hf", 0.1965, 0.7125, 0.9383], ["O", 0.5763, 0.153, 0.7607], ["Hf", 0.6138, 0.6289, 0.8146], ["O", 0.8836, 0.2348, 0.9635], ["Hf", 0.1492, 0.0083, 0.6658], ["Hf", 0.0707, 0.1999, 0.8795], ["Hf", 0.3112, 0.3204, 0.9323], ["Hf", 0.657, 0.6672, 0.669], ["O", 0.0783, 0.8353, 0.6927], ["O", 0.5941, 0.7605, 0.9077], ["O", 0.1757, 0.4909, 0.7964], ["Ta", 0.319, 0.5926, 0.7673], ["O", 0.2832, 0.7639, 0.6865], ["O", 0.6554, 0.2518, 0.8713], ["O", 0.1531, 0.8307, 0.9079], ["O", 0.3166, 0.6221, 0.6419], ["O", 0.2953, 0.1573, 0.9571], ["O", 0.7476, 0.766, 0.8455], ["Hf", 0.0218, 0.3597, 0.9355], ["Hf", 0.6776, 0.3854, 0.7749], ["O", 0.1568, 0.5685, 0.8504], ["O", 0.999, 0.9837, 0.642], ["Hf", 0.5078, 0.5179, 0.7239], ["O", 0.1156, 0.1115, 0.6947], ["O", 0.0616, 0.5333, 0.9614], ["Ta", 0.7747, 0.1881, 0.894], ["O", 0.6234, 0.0101, 0.9079], ["O", 0.5424, 1.0, 0.9625], ["O", 0.5504, 0.4005, 0.7466], ["O", 0.9984, 0.965, 0.8062], ["O", 0.3398, 0.8405, 0.8613], ["Hf", 0.7019, 0.1691, 0.8286], ["O", 0.6763, 0.3166, 0.8142], ["Hf", 0.9246, 0.3536, 0.6792], ["O", 0.6541, 0.8079, 0.9607], ["O", 0.3774, 0.7899, 0.9124], ["O", 0.8635, 0.2208, 0.6473], ["Hf", 0.5614, 0.0774, 0.7175]]}, "definitions": "The barrier for holes is the channel's valence edge less the insulator's, and that for electrons is the insulator's conduction edge less the channel's. By our own rule, the glass's valence edge passes over one filled level for every 20 anions, which in oxides usually puts it 0.2 to 0.7 eV under the highest, and with nitrogen can put it further. Its conduction edge passes over up to as many empty levels that are spread over fewer than ten atoms.", "run_times": ["r²SCAN and HSE06 on the channel's crystal (4 atoms): 11 s on 16 vCPUs (Intel Xeon).", "melt, quench and vibrations of the glass with PET-MAD, 6 runs (104 atoms): 1,465 to 3,469 s each on 4 vCPUs (AMD EPYC, Intel Xeon).", "r²SCAN relaxation of the glass in the DFT code, 6 runs (104 atoms): 164 to 480 s each on 16 vCPUs (AMD EPYC).", "levels of the glass in the DFT code, once with HSE06 and twice with dielectric-dependent PBE0, 6 runs (104 atoms): 425 to 805 s each on 16 vCPUs (AMD EPYC, Intel Xeon).", "melt and quench of the insulator on the channel with PET-MAD, 10 runs (281 atoms): 638 to 2,534 s each on 16 vCPUs (AMD EPYC, Intel Xeon).", "r²SCAN relaxation of the stack in the DFT code, 10 runs (371 atoms): 444 to 1,851 s each on 16 vCPUs (AMD EPYC, Intel Xeon)."]}